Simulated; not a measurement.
{"formula": "Sc3Zn7Al2", "space_group": "R-3m", "property": "electric field gradients and quadrupole couplings", "method": {"name": "r²SCAN", "program": "dft", "known_error": "In our tests on 74 crystals, none a known magnet or with a U, 83 quadrupole couplings lay typically 10% from the measured ones, but small ones can be far off, and in four salts with nearly degenerate d orbitals Fe's Mössbauer splittings were mostly 1.6 to 3 times too large."}, "notes": ["The gradients are for atoms at rest. Vzz is the tensor's principal value of largest size. A coupling is the size of eQVzz/h, for the isotope's tabulated quadrupole moment Q (Stone, IAEA, INDC(NDS)-0833, 2021). A site's number counts its element's sites in the structure's order.", "The gradients are those of the magnetic state, whose order, uneven filling of the orbitals or slight distortion can give a site a gradient or an asymmetry that the structure's symmetry forbids. Where it makes a site's atoms differ, the largest is given. An NQR line leaves out the hyperfine field of that order, which would split it."], "caution": "Some of these results are doubtful; see the notes after them.", "structure": {"cell": {"a": 5.221, "c": 24.937}, "sites": [["Sc", "3a", 0, 0, 0], ["Sc", "6c", 0, 0, 0.1425], ["Zn", "3b", 0, 0, 0.5], ["Zn", "18h", 0.1635, 0.8365, 0.2484], ["Al", "6c", 0, 0, 0.3344]], "relaxed_in": "r²SCAN", "starting_structure": "a calculated one from the Alexandria database"}, "values": {"sites": {"Sc1": {"Vzz_1e21_V_per_m2": 1.46, "asymmetry": 0.01, "isotope": "45Sc", "quadrupole_coupling_size_MHz": 7.77, "highest_NQR_line_MHz": 1.67}, "Sc2": {"Vzz_1e21_V_per_m2": 0.9, "asymmetry": 0.26, "isotope": "45Sc", "quadrupole_coupling_size_MHz": 4.78, "highest_NQR_line_MHz": 1.02}, "Zn1": {"Vzz_1e21_V_per_m2": 1.9, "asymmetry": 0.04, "isotope": "67Zn", "quadrupole_coupling_size_MHz": 5.62, "highest_NQR_line_MHz": 1.68}, "Zn2": {"Vzz_1e21_V_per_m2": 1.1, "asymmetry": 0.17, "isotope": "67Zn", "quadrupole_coupling_size_MHz": 3.24, "highest_NQR_line_MHz": 0.966}, "Al": {"Vzz_1e21_V_per_m2": -0.95, "asymmetry": 0.03, "Vzz_axis": "along c", "isotope": "27Al", "quadrupole_coupling_size_MHz": 3.38, "highest_NQR_line_MHz": 1.01}}}, "ground_state": {"method": "r²SCAN", "program": "dft", "energy_above_hull_meV_per_atom": 53, "magnetic_order": "antiferromagnetic", "kind_of_order_is_decided_in_this_method": false}, "notes_on_the_results": {"notes": ["By Löwdin's projections, Al's p orbital along the axis of Vzz holds 1.17 electrons, and the two across it 0.95 each on average. These counts move charge from anions to cations, so they compare only between sites with like neighbours, and to about 0.03 electron. In our tests such counts followed large changes of a gradient, but not always those of about 10%.", "At Sc1, Sc2, Zn1 and Zn2, a coarser mesh of k-points may change the gradient by up to a quarter, or by 0.04 × 10²¹ V/m² where it is small.", "The remaining notes are on the crystal's structure and ground state.", "The magnetic order is undecided, since the lowest states are too close to rank with confidence. DFT often gives a metal weak moments that the real one lacks, so this one's may not be real."]}, "run_times": {"this_property": ["r²SCAN single point with electric field gradients, 2 runs (24 atoms, spin-polarised): 90 s (240 k-points) and 3.1 min (560 k-points) on 16 vCPUs (AMD EPYC).", "r²SCAN single point (24 atoms, 256 k-points, spin-polarised): 2.5 min on 16 vCPUs (AMD EPYC).", "Together these used 1.9 vCPU-hours."]}}